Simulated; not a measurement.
{"material": "amorphous As₂₆Ge₂₆Ga₁₇Se₃₁", "family": "selector and phase-change alloys", "design": {"base": "As", "second": "Se", "second_percent": 31, "third": "Ga", "third_percent": 17, "fourth": "Ge", "fourth_percent": 26}, "nominal_atomic_percent": {"As": 26.0, "Ga": 17.0, "Ge": 26.0, "Se": 31.0}, "method": "One cell of this glass, which learned potentials quenched from the melt and DFT then relaxed. One cell's values scatter about the glass's. The melts were cooled under a load, which was chosen to bring six trial glasses near their measured densities. So fast a quench leaves more disorder than a real glass has, and the composition may really crystallise or unmix. VASP then calculated the cells in r²SCAN+rVV10 at one k-point, without spin. A cell counts as relaxed if no force is over 0.15 eV/Å. A learned potential proposes how the ions follow a strain or a field, and directions in which it slides are pinned. That can leave one cell's modulus a fifth too high. The moduli are Voigt's averages, an upper bound. Neighbours are counted within 0.4 Å of the sum of their covalent radii but not across four-membered rings, and their means are over the atoms. The mean bond length averages each kind of bond's median. The formation energy is from the elements' crystals and molecules, whose runs had their own cutoff and k-meshes, with no correction. The electrons' responses are plain r²SCAN's. The spectrum is of independent electrons on a finer mesh, with the empty bands raised by HSE06's shift. Tauc's line is fitted where α is 100,000 to 400,000 per cm. The index is at 1550 nm, from that spectrum alone. The index leaves out the defects' absorption, below the Tauc gap or under 0.25 eV in r²SCAN. A nearly gapless cell's index can be a fifth from the others'.", "check_against_measurements": {"summary": "Against measurements on chalcogenide films and glasses, this method's mean error, and its root-mean-square error in a change, were: density 3% low and 4% (32 cases, and 1 with no value); Young's modulus 14% low and 20% (32 cases); index 7% high and 11% (18 cases); dielectric constant κ 4% high and 24% (8 cases, and 2 with no value); Tauc gap 22% low and 29% (27 cases). Over amorphous materials of all sorts, they were 1% high and 2% for 50 bond lengths, and 1% high and 13% for 53 coordination numbers. Between like materials the Tauc gap did no better than predicting no change. There were too few cases to judge dielectric constant κ. No formation energy or thermal conductivity was compared.", "properties": {"density": {"bar": "met", "least_change_taken_as_resolved": "10%"}, "Young's modulus": {"bar": "missed, with an error in a change of 20%, against a bar of 13% and 44% for predicting no change", "least_change_taken_as_resolved": "22%"}, "refractive index": {"bar": "missed, with an error in a change of 11%, against a bar of 3.5% and 22% for predicting no change", "least_change_taken_as_resolved": "13%"}, "mean bond length": {"bar": "missed, with an error in a change of 2.7% among films, against a bar of 2% and 22% for predicting no change", "least_change_taken_as_resolved": "4%"}, "mean coordination number": {"bar": "missed, with an error in a change of 13% (15% among films), against a bar of 10% and 69% for predicting no change", "least_change_taken_as_resolved": "17%"}}, "failed": {"Tauc gap, between like materials": "an error in a change of 29%, against a bar of 9% and 24% for predicting no change"}}, "atoms_in_the_cell": {"As": 27, "Ga": 17, "Ge": 27, "Se": 32}, "density_g_per_cm3": 4.918, "youngs_modulus_gpa": 50.5, "mean_coordination": 3.301, "mean_bond_length_angstrom": 2.464, "formation_energy_ev_per_atom": -0.181, "static_dielectric_constant": 18.997, "refractive_index": 3.832, "tauc_gap_ev": 0.652, "bulk_modulus_gpa": 32.889, "shear_modulus_gpa": 20.296, "electronic_dielectric_constant": 12.2, "hse06_gap_between_levels_at_gamma_ev": 0.927, "failures": [], "structure_from_the_learned_potential": {"cubic_cell_side_angstrom": 13.795, "positions_angstrom": {"As": [[7.272, 8.564, 13.294], [9.511, 0.096, 1.593], [7.197, 11.87, 11.351], [7.202, 6.23, 1.647], [5.535, 8.377, 11.602], [12.455, 12.229, 6.263], [12.357, 3.603, 7.052], [8.586, 9.914, 11.711], [5.641, 4.755, 9.811], [6.761, 10.605, 6.463], [3.429, 11.768, 6.869], [6.041, 11.401, 4.25], [9.42, 7.057, 4.834], [3.797, 13.662, 5.338], [9.838, 3.571, 3.1], [2.063, 12.573, 8.732], [9.38, 13.284, 4.862], [12.571, 1.234, 3.349], [3.76, 7.093, 12.8], [1.765, 3.522, 5.16], [12.677, 1.831, 8.811], [5.809, 0.709, 6.523], [7.853, 10.324, 2.925], [5.654, 12.311, 7.807], [7.303, 0.352, 0.538], [9.56, 1.421, 6.363], [2.74, 4.216, 7.667]], "Ga": [[1.152, 6.866, 3.315], [3.371, 11.675, 10.678], [0.426, 9.997, 3.633], [6.042, 6.046, 6.322], [10.362, 4.851, 8.036], [11.17, 8.656, 5.481], [2.804, 2.267, 0.489], [13.414, 11.314, 12.224], [9.756, 4.413, 11.41], [1.547, 8.483, 10.088], [11.254, 0.138, 7.618], [6.45, 1.49, 2.563], [8.135, 1.425, 12.288], [10.725, 5.825, 3.088], [3.837, 3.722, 3.933], [13.674, 11.595, 8.277], [12.191, 8.603, 1.351]], "Ge": [[11.189, 2.458, 4.946], [4.341, 5.992, 8.142], [12.435, 1.971, 12.911], [0.143, 13.6, 4.911], [4.012, 4.939, 11.657], [6.969, 6.755, 10.32], [0.352, 3.129, 3.113], [6.29, 10.209, 1.012], [4.677, 1.527, 11.196], [3.994, 13.276, 12.385], [13.294, 7.546, 6.721], [10.425, 2.332, 0.93], [0.375, 5.217, 7.824], [7.24, 3.901, 2.881], [5.519, 10.614, 9.945], [9.891, 10.451, 13.726], [1.872, 1.214, 5.99], [2.902, 2.567, 9.58], [13.097, 5.623, 10.092], [7.445, 7.902, 3.535], [8.934, 11.719, 6.76], [10.593, 12.796, 13.484], [6.99, 13.693, 4.487], [4.835, 6.952, 1.258], [6.002, 12.26, 13.441], [1.284, 1.112, 8.389], [8.435, 5.977, 6.889]], "Se": [[9.345, 12.871, 8.777], [11.288, 6.805, 9.08], [6.82, 1.441, 10.296], [4.25, 9.23, 1.766], [0.841, 8.534, 1.596], [11.98, 9.396, 12.836], [8.637, 3.519, 13.44], [5.963, 3.847, 5.041], [1.866, 3.902, 11.252], [0.524, 6.981, 11.589], [10.441, 9.942, 7.318], [0.771, 3.531, 0.784], [11.793, 9.97, 3.447], [3.534, 8.188, 8.736], [12.07, 4.466, 12.048], [8.857, 6.575, 11.703], [13.062, 5.363, 3.854], [3.144, 5.609, 2.466], [10.632, 6.872, 1.012], [2.083, 0.165, 13.524], [5.489, 7.814, 4.855], [1.851, 10.202, 11.884], [13.559, 9.183, 8.604], [9.369, 3.218, 9.44], [10.376, 0.661, 11.692], [3.982, 1.704, 2.585], [1.453, 8.354, 5.218], [4.824, 3.161, 13.116], [1.416, 12.133, 3.459], [12.655, 12.432, 10.289], [7.753, 7.864, 8.356], [12.901, 12.825, 0.293]]}}, "structure_relaxed_by_dft": {"cubic_cell_side_angstrom": 13.748, "positions_angstrom": {"As": [[7.218, 8.543, 13.254], [9.388, 0.093, 1.584], [7.191, 11.839, 11.337], [7.2, 6.329, 1.556], [5.52, 8.371, 11.533], [12.406, 12.12, 6.247], [12.358, 3.539, 7.008], [8.583, 9.893, 11.694], [5.655, 4.736, 9.781], [6.722, 10.549, 6.453], [3.4, 11.688, 6.757], [5.987, 11.355, 4.231], [9.396, 7.06, 4.812], [3.836, 13.635, 5.295], [9.813, 3.562, 3.092], [2.098, 12.498, 8.667], [9.384, 13.219, 4.835], [12.522, 1.192, 3.334], [3.735, 7.13, 12.737], [1.773, 3.517, 5.163], [12.655, 1.797, 8.793], [5.837, 0.728, 6.545], [7.838, 10.359, 2.886], [5.599, 12.245, 7.772], [7.204, 0.401, 0.511], [9.496, 1.383, 6.369], [2.758, 4.221, 7.66]], "Ga": [[1.173, 6.844, 3.328], [3.431, 11.604, 10.61], [0.476, 9.939, 3.662], [6.023, 6.042, 6.274], [10.36, 4.778, 7.955], [11.147, 8.635, 5.49], [2.738, 2.302, 0.504], [13.387, 11.305, 12.186], [9.745, 4.374, 11.328], [1.575, 8.466, 10.076], [11.191, 0.094, 7.632], [6.45, 1.539, 2.574], [8.05, 1.445, 12.223], [10.719, 5.799, 3.102], [3.819, 3.7, 3.881], [13.642, 11.561, 8.273], [12.18, 8.551, 1.357]], "Ge": [[11.118, 2.38, 4.924], [4.352, 6.005, 8.129], [12.407, 1.789, 12.877], [0.145, 13.555, 4.918], [4.006, 4.975, 11.595], [6.985, 6.729, 10.294], [0.318, 3.117, 3.15], [6.251, 10.211, 0.994], [4.619, 1.526, 11.166], [3.931, 13.235, 12.319], [13.172, 7.488, 6.797], [10.395, 2.301, 0.924], [0.367, 5.187, 7.839], [7.233, 3.934, 2.884], [5.575, 10.576, 9.874], [9.834, 10.377, 0.011], [1.903, 1.218, 5.957], [2.863, 2.547, 9.561], [13.022, 5.636, 10.076], [7.448, 7.932, 3.481], [8.89, 11.663, 6.728], [10.471, 12.717, 13.45], [6.975, 13.654, 4.476], [4.788, 6.988, 1.247], [5.951, 12.241, 13.387], [1.292, 1.073, 8.341], [8.418, 5.937, 6.843]], "Se": [[9.269, 12.756, 8.783], [11.231, 6.802, 8.995], [6.746, 1.398, 10.221], [4.186, 9.273, 1.733], [0.87, 8.491, 1.592], [11.939, 9.4, 12.829], [8.638, 3.524, 13.389], [5.936, 3.813, 5.041], [1.852, 3.978, 11.17], [0.503, 6.984, 11.566], [10.439, 9.939, 7.334], [0.643, 3.495, 0.819], [11.791, 9.918, 3.44], [3.563, 8.215, 8.703], [12.065, 4.41, 11.94], [8.907, 6.565, 11.647], [13.039, 5.357, 3.927], [3.106, 5.569, 2.378], [10.74, 6.729, 0.972], [2.047, 0.18, 13.502], [5.453, 7.79, 4.762], [1.854, 10.196, 11.857], [13.498, 9.148, 8.633], [9.302, 3.181, 9.359], [10.269, 0.616, 11.636], [3.942, 1.683, 2.561], [1.466, 8.286, 5.262], [4.771, 3.163, 13.074], [1.474, 12.083, 3.512], [12.619, 12.428, 10.283], [7.757, 7.851, 8.332], [12.795, 12.86, 0.287]]}}, "run_times": ["melt and quench on a learned NEP in LAMMPS, and an anneal on PET-MAD-S 1.6, 6 runs (97 to 103 atoms): 953 to 1,318 s each on 4 vCPUs (AMD EPYC).", "r²SCAN+rVV10 relaxation in VASP, 6 runs (97 to 103 atoms): 324 to 533 s each on 16 vCPUs (AMD EPYC, Intel Xeon).", "r²SCAN response to a field in VASP, 4 runs (97 to 103 atoms): 1,578 to 2,501 s each on 16 vCPUs (AMD EPYC).", "r²SCAN+rVV10 force constants in VASP, 4 runs (97 to 103 atoms): 523 to 663 s each on 16 vCPUs (AMD EPYC).", "r²SCAN+rVV10 elastic constants in VASP, 6 runs (97 to 103 atoms): 667 to 1,186 s each on 16 vCPUs (AMD EPYC, Intel Xeon).", "HSE06 levels in VASP, 4 runs (97 to 103 atoms): 158 to 192 s each on 16 vCPUs (AMD EPYC, Intel Xeon).", "r²SCAN optical spectrum in VASP, 4 runs (97 to 103 atoms): 503 to 621 s each on 16 vCPUs (AMD EPYC)."]}